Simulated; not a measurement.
{"title": "Hydrogen abstraction by a radical, on α-cristobalite SiO₂(101) with 4.9 single silanols per nm²: first SiMe₂(NMe₂)₂ binds at O–H and loses NMe₂ as HNMe₂; and in this step the radical OH takes a hydrogen from the grafted group's NMe₂", "sort": "hydrogen abstraction by a radical", "process": "Steps of this sort occur in a plasma's half-cycle of atomic layer deposition. These molecules and this surface are one of many combinations that were calculated for comparison, and need not be a working process.", "equation": "O–SiMe₂(NMe₂)* + OH → O–SiMe₂(NMeCH₂)* + H₂O", "notation": "A star marks what is bound to the surface. The atoms before a grafted atom count the surface's hydrogens that its ligands have taken, and it may be bonded to more. Me is methyl and NMe₂ is dimethylamido.", "surface": "α-cristobalite SiO₂(101) with 4.9 single silanols per nm², carrying the product of O–H* + SiMe₂(NMe₂)₂ → O–SiMe₂(NMe₂)* + HNMe₂. Its Si atom is bonded to one O of the face's own", "molecules": ["SiMe₂(NMe₂)₂, bis(dimethylamino)dimethylsilane", "OH, hydroxyl radical"], "series": [{"series": "on α-cristobalite SiO₂(101) with 4.9 single silanols per nm²: first a precursor of Si binds at O–H and loses NMe₂ as HNMe₂; and in this step the radical OH takes a hydrogen from the grafted group's NMe₂", "what_changes": "the rest of the precursor", "here": "SiMe₂(NMe₂)₂"}, {"series": "on α-cristobalite SiO₂(101) with 4.9 single silanols per nm²: first SiMe₂(NMe₂)₂ binds at O–H and loses NMe₂ as HNMe₂; and in this step the radical OH takes a hydrogen from the grafted group's L", "what_changes": "which ligand L reacts", "here": "NMe₂"}, {"series": "on α-cristobalite SiO₂(101) with 4.9 single silanols per nm²: first SiMe₂(NMe₂)₂ binds at O–H and loses NMe₂ as HNMe₂; and in this step the radical R takes a hydrogen from the grafted group's NMe₂", "what_changes": "the radical R", "here": "OH"}], "method": {"slab": "The slab was cut from the bulk crystal, with two sheets of tetrahedra. Its lowest layers are held at the bulk's places, and their cut bonds are capped with H. Its top was annealed with the learned potential PET-MAD-S 1.6, and r²SCAN+rVV10 then chose among several forms. The cell has r²SCAN+rVV10's own lattice constants. For this record DFT relaxed all but the 40 held atoms of the slab's 129 (Si₃₃C₄H₂₇NO₆₄), in a periodic cell of 12.86 by 12.86 Å at 99° (1.63 nm²) that is 27.5 Å high.", "dft": "Plane-wave PAW DFT in our DFT code, with a cutoff of 540 eV (around which the plane waves fade out), the Γ point alone, Gaussian smearing of 0.01 eV and a dipole correction. Each gas is one molecule in a box, at the same cutoff. Structures were converged on r²SCAN+rVV10's own forces, to 0.03 eV/Å unless a doubt says otherwise, by our optimiser, in which a learned potential only chooses the next point. Each energy is then a single point with a search for lower electronic states, magnetic ones included. The values in HSE06-D3(BJ), rev-vdW-DF2, RPBE and ωB97M-V are such single points on r²SCAN+rVV10's structures, and not those methods' own minima or saddles. RPBE has no dispersion term, so can put a state that dispersion binds, as it does a large adsorbed molecule, far too high.", "search": "The radical was set down by rule at the 2 most open sites, and the path was sought in DFT from there, with no wider search. Another path, or another reaction altogether, may exist.", "clusters": "A value “on a cluster” is the slab's in ωB97M-V, plus the named method's less ωB97M-V's on CH6NO, which is cut from each structure around the reacting atoms, with H on its 2 cut bonds. A gas is its own cluster. Those runs are our DFT code's, all-electron and scalar-relativistic, with the functionals in x2c-TZVPPall with added diffuse functions, and with no counterpoise correction. CCSD(T) is on restricted Hartree–Fock orbitals, with a frozen core and frozen natural orbitals, in x2c-TZVPPall, and MP2 adds the step to x2c-QZVPPall with diffuse functions, without extrapolating. Whatever the cluster leaves out, such as most of a molecule's binding by dispersion, stays the hybrid's. As a test of the cut, the change from r²SCAN+rVV10 to ωB97M-V in the reaction energy differs by 0.04 eV between cluster and slab, or 3% of that value.", "zero_point_terms": "They are harmonic, from the vibrations of 7 atoms at and around the reacting bonds, with all the others held. Each is for r²SCAN+rVV10's own states, and needn't suit a method whose value is between others.", "warnings": "The optimiser's points go through the program's interface for dynamics, which can warn of a trajectory's energy whenever the search jumps to an unrelated structure. A real change of electronic state at a given structure shows against its single point, and is then listed as a doubt."}, "known_errors": ["This sort of step hasn't been checked against measurements. Where 17 of our saddles' energies from the gas were set against experiments, mostly for small molecules on silicon and metals, r²SCAN+rVV10 was off by 0.38 eV on average (70% of their mean size), and too low in 16. On the same structures the error was 0.30 eV (55%) in rev-vdW-DF2, 0.28 eV (51%) in RPBE.", "On our structures, mostly of non-metals, VASP's single points repeated 133 of r²SCAN+rVV10's barriers to 0.008 eV on average (1% of their mean size), and 159 reaction energies to 0.012 eV (1%). A finer k-mesh moved such values by under 0.01 eV on average (under 1%), and by 0.17 eV at most.", "Energies are electronic ones, extrapolated to no smearing, with no zero-point, thermal or entropy terms and no spin–orbit coupling. They hold for this slab and coverage, and the slab's size wasn't varied for this case."], "reacting_bonds": {"site_and_mechanism": "from a CH₃ bonded to one N", "bonds_to_form": ["O130–H125"], "bonds_to_break": ["C121–H125"]}, "outcome": "No barrier was found along this path. DFT followed it downhill to the reacted state. It starts 0.18 eV below the reactants apart, with the gas's nearest atom 2.0 Å from one of the surface's. The path's largest rise is from the path's end to the products apart.", "values": [{"quantity": "barrier from the path's start to its end", "definition": "No saddle was found, in r²SCAN+rVV10. The other methods didn't test that.", "eV": {"r²SCAN+rVV10": 0.0}}, {"quantity": "largest rise", "definition": "Each method's own largest rise from one state to a later one, between the reactants and the products, among the states that it calculated. In r²SCAN+rVV10 it's from the path's end to the products apart.", "eV": {"r²SCAN+rVV10": 0.26, "CCSD(T) on a cluster": 0.21, "HSE06-D3(BJ)": 0.24, "rev-vdW-DF2": 0.26, "RPBE": 0.13, "ωB97M-V": 0.23}, "agreement": "The slab's 4 methods with dispersion span 0.03 eV, or 12% of r²SCAN+rVV10's value.", "zero_point_term_to_add_eV": {"r²SCAN+rVV10": -0.07}}, {"quantity": "reaction energy", "definition": "The energy of the products apart less that of the reactants apart. It's negative where the step releases energy. The surface after was relaxed from this path's end, and may not be in its lowest form.", "eV": {"r²SCAN+rVV10": -1.06, "CCSD(T) on a cluster": -1.02, "HSE06-D3(BJ)": -1.03, "rev-vdW-DF2": -1.17, "RPBE": -1.15, "ωB97M-V": -1.03}, "agreement": "The slab's 4 methods with dispersion agree on the sign, and span 0.14 eV, or 13% of r²SCAN+rVV10's value. RPBE, without dispersion, has the same sign as r²SCAN+rVV10.", "zero_point_term_to_add_eV": {"r²SCAN+rVV10": -0.03}}, {"quantity": "reaction energy before anything leaves", "definition": "The energy of the path's end less that of the reactants apart.", "eV": {"r²SCAN+rVV10": -1.32, "CCSD(T) on a cluster": -1.23, "HSE06-D3(BJ)": -1.28, "rev-vdW-DF2": -1.43, "RPBE": -1.29, "ωB97M-V": -1.26}, "agreement": "The slab's 4 methods with dispersion agree on the sign, and span 0.17 eV, or 13% of r²SCAN+rVV10's value. RPBE, without dispersion, has the same sign as r²SCAN+rVV10.", "zero_point_term_to_add_eV": {"r²SCAN+rVV10": 0.04}}, {"quantity": "desorption energy of what leaves", "definition": "The energy of the products apart less that of the path's end. It includes the surface's relaxation afterwards, and no barrier to it was searched for.", "eV": {"r²SCAN+rVV10": 0.26, "CCSD(T) on a cluster": 0.21, "HSE06-D3(BJ)": 0.24, "rev-vdW-DF2": 0.26, "RPBE": 0.13, "ωB97M-V": 0.23}, "agreement": "The slab's 4 methods with dispersion agree on the sign, and span 0.03 eV, or 12% of r²SCAN+rVV10's value. RPBE, without dispersion, has the same sign as r²SCAN+rVV10.", "zero_point_term_to_add_eV": {"r²SCAN+rVV10": -0.07}}], "notes": ["A separate search over sites and conformers found no product of this equation alone that lies more than 0.05 eV below this path's."], "states": {"about": "All of these are r²SCAN+rVV10's, unless a key names another method. An atom's number is its place in the cell, and a bonded neighbour is any atom within about 1.3 times the sum of the covalent radii, which at a saddle can be a mere contact. Energies count from the surface before the step, with any arriving gas far away. Stiff vibrations are the harmonic ones above 1300 cm⁻¹, of the atoms around the reacting bonds alone. Atoms' moments are Hirshfeld's. A slab's gap and edges are those of the whole thin slab at its k-points, surface states and underside included, so they aren't the material's own. Where a molecule has no bound empty level, its LUMO is a state of its box. The dipole is the whole cell's, and is positive where its positive end is on top.", "in_order": [{"state": "the surface before the step", "is": "a minimum", "lengths_Å": {"C121–H125": 1.1}, "stiff_vibrations_per_cm": [1451, 1491, 1508, 2974, 3049, 3108], "bonded_neighbours_Å": {"C121": "H124 1.09, H126 1.09, H125 1.10, N122 1.47", "H125": "C121 1.10"}, "bader_charges_e": {"C121": 0.36, "H125": -0.01}, "gap_eV": {"r²SCAN+rVV10": 5.12, "HSE06-D3(BJ)": 5.95}, "band_edges_from_the_vacuum_eV": {"r²SCAN+rVV10": {"highest_filled": -6.12, "lowest_empty": -1.0}, "HSE06-D3(BJ)": {"highest_filled": -6.81, "lowest_empty": -0.86}}, "dipole_e_Å": 0.48}, {"state": "the arriving gas", "is": "a molecule of HO", "stiff_vibrations_per_cm": [3717], "bonded_neighbours_Å": {"O130": "H131 0.97"}, "bader_charges_e": {"O130": -0.56}, "moments_muB": {"molecule": 1.0, "O130": 0.96}, "homo_lumo_gap_eV": {"r²SCAN+rVV10": 2.34, "HSE06-D3(BJ)": 4.1}}, {"state": "the path's start", "is": "no minimum, but the point from which DFT's free relaxation began, as a rule placed it", "energy_eV": -0.18, "lengths_Å": {"O130–H125": 2.01, "C121–H125": 1.12}}, {"state": "the path's end", "is": "a minimum", "energy_eV": -1.32, "lengths_Å": {"O130–H125": 0.98, "C121–H125": 2.07}, "stiff_vibrations_per_cm": [1479, 1640, 3123, 3237, 3477, 3860], "bonded_neighbours_Å": {"C121": "H124 1.08, H126 1.08, N122 1.39", "H125": "O130 0.98", "O130": "H131 0.96, H125 0.98"}, "bader_charges_e": {"C121": 0.32, "H125": 0.56, "O130": -1.17}, "moments_muB": {"cell": 1.0, "C121": 0.54, "N122": 0.19}, "gap_eV": {"r²SCAN+rVV10": 2.16, "HSE06-D3(BJ)": 2.92}, "dipole_e_Å": 0.22}, {"state": "the surface after the step", "is": "a minimum", "stiff_vibrations_per_cm": [1478, 3148, 3265], "bonded_neighbours_Å": {"C121": "H124 1.08, H126 1.08, N122 1.40"}, "bader_charges_e": {"C121": 0.32}, "moments_muB": {"cell": 1.0, "C121": 0.62, "N122": 0.17}, "gap_eV": {"r²SCAN+rVV10": 2.42, "HSE06-D3(BJ)": 3.13}, "band_edges_from_the_vacuum_eV": {"r²SCAN+rVV10": {"highest_filled": -4.04, "lowest_empty": -1.61}, "HSE06-D3(BJ)": {"highest_filled": -4.57, "lowest_empty": -1.44}}, "dipole_e_Å": 0.24}, {"state": "the leaving gas", "is": "a molecule of H₂O", "lengths_Å": {"O130–H125": 0.96}, "stiff_vibrations_per_cm": [1642, 3810, 3912], "bonded_neighbours_Å": {"H125": "O130 0.96", "O130": "H131 0.96, H125 0.96"}, "bader_charges_e": {"H125": 0.57, "O130": -1.14}, "homo_lumo_gap_eV": {"r²SCAN+rVV10": 7.22, "HSE06-D3(BJ)": 7.97}}]}, "structures": {"about": "Positions in Å of the reacting groups and the atoms that hold them, with the vacuum along +z. The slab is periodic in its plane, so two bonded atoms may be printed a cell apart. The minima and saddles are r²SCAN+rVV10's.", "the path's start": "C121 2.02 11.51 17.12; N122 2.86 11.06 16.02; H124 1.86 12.58 17.08; H125 2.46 11.27 18.12; H126 1.05 11.01 17.07; O130 3.01 11.21 20.05; H131 2.25 10.94 20.61", "the path's end": "C121 1.95 11.68 16.80; N122 2.91 11.06 16.01; H124 1.93 12.76 16.81; H125 2.95 11.59 18.61; H126 1.03 11.14 16.98; O130 3.68 11.58 19.26; H131 3.25 11.68 20.11"}, "run_times": ["search for the lowest product with the learned potential PET-MAD and D3(BJ), 2 runs (131 to 139 atoms): 306 to 748 s each on 16 vCPUs (AMD EPYC, Intel Xeon).", "first guesses at the step's saddles with the learned potential PET-MAD and D3(BJ) (139 atoms): 473 s on 16 vCPUs (AMD EPYC).", "relaxations with a learned potential, and not DFT (129 atoms): 60 s on one shared H100.", "checks of the proposed structures with the learned potential PET-MAD and D3(BJ) (139 atoms): 62 s on 8 vCPUs (AMD EPYC).", "r²SCAN+rVV10 relaxation in our DFT code, with the learned potential PET-MAD choosing the steps, 11 runs (112 to 129 atoms): 32 to 674 s each on 16 vCPUs (AMD EPYC, Intel Xeon).", "r²SCAN+rVV10 single point in our DFT code, with a search for lower electronic states, 13 runs (112 to 131 atoms): 43 to 711 s each on 16 vCPUs (AMD EPYC, Intel Xeon).", "r²SCAN+rVV10 relaxation of a molecule in our DFT code, with the learned potential PET-MAD choosing the steps, 3 runs (2 to 27 atoms): 30 to 38 s each on 8 vCPUs (AMD EPYC, Intel Xeon).", "r²SCAN+rVV10 single point of a molecule in our DFT code, with a search for lower electronic states, 3 runs (2 to 27 atoms): 20 to 40 s each on 8 vCPUs (AMD EPYC, Intel Xeon).", "r²SCAN+rVV10 search for saddles and their ends in our DFT code, with the learned potential PET-MAD choosing the steps (131 atoms): 3,686 s on 16 vCPUs (AMD EPYC).", "rev-vdW-DF2 single point of a molecule in our DFT code, with a search for lower electronic states, 2 runs (2 to 3 atoms): 18 to 20 s each on 8 vCPUs (AMD EPYC, AMD EPYC 9755).", "RPBE single point of a molecule in our DFT code, with a search for lower electronic states, 2 runs (2 to 3 atoms): 9 to 27 s each on 8 vCPUs (AMD EPYC, Intel Xeon).", "HSE06-D3(BJ) single point of a molecule in our DFT code, with a search for lower electronic states, 2 runs (2 to 3 atoms): 11 to 37 s each on 8 vCPUs (AMD EPYC, Intel Xeon).", "ωB97M-V single point of a molecule in our DFT code, with a search for lower electronic states, 2 runs (2 to 3 atoms): 33 to 83 s each on 8 vCPUs (AMD EPYC, Intel Xeon).", "rev-vdW-DF2 single point in our DFT code, with a search for lower electronic states (129 atoms): 66 s on 16 vCPUs (AMD EPYC).", "RPBE single point in our DFT code, with a search for lower electronic states (129 atoms): 40 s on 16 vCPUs (AMD EPYC).", "HSE06-D3(BJ) single point in our DFT code, with a search for lower electronic states (129 atoms): 14 s on one H200.", "ωB97M-V single point in our DFT code, with a search for lower electronic states (129 atoms): 25 s on one H200.", "rev-vdW-DF2 single points on 2 structures in our DFT code, with a search for lower electronic states (131 atoms): 155 s on 16 vCPUs (AMD EPYC).", "RPBE single points on 2 structures in our DFT code, with a search for lower electronic states (131 atoms): 255 s on 16 vCPUs (Intel Xeon).", "HSE06-D3(BJ) single points on 2 structures in our DFT code, with a search for lower electronic states (131 atoms): 413 s on 16 vCPUs (AMD EPYC).", "ωB97M-V single points on 2 structures in our DFT code, with a search for lower electronic states (131 atoms): 1,476 s on 16 vCPUs (AMD EPYC).", "r²SCAN+rVV10 force constants by finite differences in our DFT code, 3 runs (128 to 131 atoms): 386 to 1,662 s each on 16 vCPUs (AMD EPYC, AMD EPYC 9755, Intel Xeon).", "r²SCAN+rVV10 force constants by finite differences in our DFT code, 2 runs (2 to 3 atoms): 64 to 179 s each on 8 vCPUs (AMD EPYC, Intel Xeon).", "single points of a molecule or a capped cluster in HSE06-D3(BJ), ωB97M-V, r²SCAN+rVV10, in a triple-zeta basis, in our DFT code, 5 runs (2 to 9 atoms): 5 to 7 s each on 8 vCPUs (AMD EPYC, AMD EPYC 9755, Intel Xeon).", "CCSD(T) of a molecule or a capped cluster in a triple-zeta basis, with MP2 in a quadruple-zeta one, in our DFT code, 5 runs (2 to 9 atoms): 6 to 54 s each on 8 vCPUs (AMD EPYC, AMD EPYC 9755, Intel Xeon)."]}